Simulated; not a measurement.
{"formula": "Ba2Rh4Si5", "space_group": "Cmcm", "property": "electric field gradients and quadrupole couplings", "method": {"name": "r²SCAN", "program": "dft", "known_error": "In our tests on 74 crystals, 83 quadrupole couplings of various elements lay typically 10% from the measured ones, and within 25% four times in five, though small ones can be far off."}, "notes": ["The gradients are for atoms at rest. Vzz is the tensor's principal value of largest size. A coupling is the size of eQVzz/h, for the isotope's tabulated quadrupole moment Q (Stone, IAEA, INDC(NDS)-0833, 2021). A site's number counts its element's sites in the structure's order."], "caution": "The crystal's structure or ground state is in some doubt; see the notes after the results.", "values": {"sites": {"Ba": {"Vzz_1e21_V_per_m2": 17.2, "asymmetry": 0.17, "Vzz_axis": "at 44° to its shortest bond (to Si)", "isotope": "137Ba", "quadrupole_coupling_size_MHz": 98.4, "highest_NQR_line_MHz": 49.4}, "Rh1": {"Vzz_1e21_V_per_m2": -7.56, "asymmetry": 0.45}, "Rh2": {"Vzz_1e21_V_per_m2": -8.09, "asymmetry": 0.3}, "Si1": {"Vzz_1e21_V_per_m2": -3.36, "asymmetry": 0.71}, "Si2": {"Vzz_1e21_V_per_m2": -7.02, "asymmetry": 0.55}, "Si3": {"Vzz_1e21_V_per_m2": -6.84, "asymmetry": 0.65}}}, "structure": {"cell": {"a": 11.097, "b": 6.622, "c": 11.332}, "sites": [["Ba", "8e", 0.2019, 0, 0], ["Rh", "8f", 0, 0.306, 0.1329], ["Rh", "8g", 0.1234, 0.6472, 0.25], ["Si", "4c", 0, 0.9707, 0.25], ["Si", "8f", 0, 0.3461, 0.5742], ["Si", "8g", 0.1864, 0.2957, 0.25]], "relaxed_in": "r²SCAN", "starting_structure": "a guess, made by putting other elements into a known structure and scaling its cell"}, "ground_state": {"method": "r²SCAN", "program": "dft", "energy_above_hull_meV_per_atom": 65, "magnetic_order": "none"}, "notes_on_the_results": {"notes": ["At Rh1, Rh2, Si1, Si2 and Si3, a coarser mesh of k-points may change the gradient by up to a quarter, or by 0.04 × 10²¹ V/m² where it is small.", "The remaining notes are on the crystal's structure and ground state.", "The ground state's bands, in r²SCAN, touch or overlap only slightly, and that functional can close a real gap."]}, "run_times": {"this_property": ["r²SCAN single point with electric field gradients, 2 runs (22 atoms): 14 s (500 k-points) and 29 s (256 k-points) on 16 vCPUs."]}}